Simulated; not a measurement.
{"material": "amorphous SiO₂/largely crystalline HfO₂ with an oxide layer of 50% Sr and 50% Ti", "family": "dipole layers between amorphous silica and largely crystalline hafnia", "design": {"dopant": "Sr", "codopant": "Ti", "share": 50}, "added_cations_1e14_per_cm2": {"Sr": 3.63, "Ti": 3.63}, "method": "Learned potentials made this structure. NEP89 quenched the two films, and PET-MAD relaxed them, and then, with every mass set to 25 u, melted the middle of the stack at 5000 K, held it at 3200 K for 4.5 ps, cooled it to 1400 K in 9 ps and then to 100 K, and relaxed it. r²SCAN at 500 eV (PAW, Γ point, dipole correction) then relaxed it for up to 12 steps, towards 0.12 eV/Å. Atoms tagged 0 stayed where the potentials put them, and those tagged 2 moved as one body. The undoped stacks' and crystalline oxides' values were calculated beforehand in the DFT code, with the same PAW files. A threshold shift is the vacuum step of a blank, which is the same stack with a layer of HfO₂, less this stack's.", "check_against_measurements": "This method missed its check: for six elements, differences between mean shifts were 0.32 V off, where 0.25 was allowed and predicting no change gives 0.44. That supports a large change's direction, and not its size. The other quantities are unchecked. Measured with Sr alone, in other stacks: the most negative of five caps of unknown dose (Kirsch et al., Applied Physics Letters, 2008), whose shifts were 0.25 to 0.6 V in size (Sivasubramani et al., VLSI Symposium 2007). Measured with Ti alone, in other stacks: about +0.25 V for 1 nm of its oxide (Maeng et al., Applied Physics Letters 96, 082905, 2010).", "limits": "There is no silicon channel, gate metal or fixed charge, and the layer was put at the interface by hand. The potentials have no explicit long-range electrostatics. PET-MAD's energies favour large dipoles more than r²SCAN's do, so it probably exaggerates differences between layers. The slab's free faces can set its gap. The melt's height is fixed by an assumed volume for each oxide, which the added thickness mostly repeats.", "note": "This is one small glass. Its step scatters from glass to glass by 0.6 to 1.2 V, depending on the layer, so only the mean of many is a prediction. A state's shares are as the DFT code divides it among the atoms, and another division would give other shares.", "zero_of_the_shifts": "The blank only adds HfO₂ to HfO₂, which should shift nothing, yet its vacuum step lies 0.26 ± 0.05 V from that of the stack with no layer, for an unknown cause. So the zero of these shifts is unsure by about that much, and those from the blank were mostly more negative than the measured ones.", "threshold_shift_of_all_cells_V": {"mean": -0.597, "standard_error": 0.075, "cells": 128, "mean_from_the_stack_with_no_layer": -0.332}, "r2SCAN": {"vacuum_step_hafnia_less_silica_eV": -0.135, "slab_gap_eV": 2.974, "highest_filled_state_shares": {"O": 0.93, "Si": 0.0, "Hf": 0.07, "Ti": 0.0, "Sr": 0.0}, "lowest_empty_state_shares": {"O": 0.2, "Si": 0.01, "Hf": 0.0, "Ti": 0.78, "Sr": 0.0}, "threshold_shift_V": -0.319, "largest_force_left_eV_per_angstrom": 1.16, "dopants": {"Sr": {"effective_coordination_number": 5.26, "oxygen_bond_angstrom": 2.53, "share_of_its_oxygens_on_Si": 0.64, "share_of_its_oxygens_on_Hf": 0.36}, "Ti": {"effective_coordination_number": 4.16, "oxygen_bond_angstrom": 1.86, "share_of_its_oxygens_on_Si": 0.38, "share_of_its_oxygens_on_Hf": 0.44}}, "Si_O_Si_bridges": 41, "oxygens_on_one_Si": 14, "O_O_bonds": 0}, "structure_from_the_learned_potentials": {"cell_angstrom": [10.5, 10.5, 29.0], "elements": "O O Si Si Si O O O Si O O Si O O Si O Si O Si Si O O O O O Si O Si O O O O Si O Si Si O O Si O O O O Si O O O O O O Si O O Si O O O O O O Si O Si O Si Si O O O Si Si O O O O O O O Hf O O Hf O Hf O Hf Hf O Hf O Hf Hf O O Hf O O O Hf O O O O O O Hf O O Hf O O Hf O O Hf O Hf O Hf O Hf Hf Hf O Hf O Hf O O O Hf O O O O O O O O O Hf O O Hf Ti O Sr O O O Sr O Ti Ti O O Sr Ti O O Sr O O O", "tags": "11100011100110011011101000011110000000100010011110101111001111101011100022111121112122111221121122212221122111211111211112212211121212112211111211111111111111111111", "positions_angstrom": [[4.609, 10.105, 10.754], [9.742, 0.062, 10.938], [0.958, 6.256, 10.909], [5.177, 0.056, 6.84], [10.236, 8.836, 7.226], [8.065, 0.122, 8.539], [4.331, 5.524, 13.325], [2.614, 3.184, 11.768], [7.223, 2.924, 10.791], [1.141, 4.42, 7.619], [4.697, 5.555, 5.659], [10.297, 3.37, 10.74], [5.629, 10.298, 13.181], [2.021, 5.082, 5.255], [1.091, 3.98, 6.053], [1.091, 1.068, 12.481], [4.467, 9.477, 12.287], [6.965, 6.523, 6.803], [8.919, 9.841, 9.689], [5.634, 5.342, 9.552], [1.5, 6.653, 9.413], [5.476, 10.496, 8.403], [8.508, 6.707, 9.261], [4.266, 1.364, 6.441], [8.49, 2.088, 6.81], [3.159, 6.142, 5.785], [2.283, 10.496, 5.469], [5.083, 0.8, 9.76], [0.19, 4.89, 10.468], [0.998, 2.468, 10.017], [6.089, 6.906, 9.453], [9.384, 10.019, 6.43], [2.674, 8.983, 5.983], [4.204, 9.258, 6.56], [2.622, 1.268, 6.453], [8.585, 3.684, 6.466], [8.774, 4.814, 7.647], [2.877, 6.382, 7.372], [2.612, 2.958, 10.131], [6.706, 0.15, 6.234], [2.934, 7.616, 5.101], [1.292, 8.655, 6.815], [2.294, 6.271, 11.851], [8.154, 0.487, 6.961], [1.854, 2.555, 5.875], [4.624, 7.825, 12.101], [2.858, 4.305, 9.303], [3.05, 9.774, 12.88], [6.693, 4.317, 10.223], [9.471, 7.399, 7.033], [3.936, 6.33, 11.977], [7.084, 4.106, 5.876], [7.239, 6.714, 11.794], [10.139, 0.262, 12.582], [6.382, 1.659, 10.192], [4.599, 8.938, 16.522], [10.009, 3.853, 5.62], [5.543, 4.683, 8.023], [7.834, 5.258, 14.115], [7.833, 8.883, 10.398], [7.424, 7.303, 10.324], [5.993, 7.127, 15.22], [1.458, 2.628, 12.794], [2.164, 1.002, 8.013], [5.76, 7.811, 16.662], [2.068, 5.464, 8.436], [10.497, 3.305, 12.38], [3.785, 1.849, 9.872], [8.341, 7.975, 13.917], [8.352, 6.4, 7.665], [6.032, 5.204, 6.549], [10.206, 9.215, 8.806], [9.388, 3.242, 22.254], [1.882, 10.102, 21.635], [2.39, 3.249, 18.09], [9.678, 10.43, 18.442], [2.58, 5.207, 16.054], [2.486, 4.994, 19.907], [3.325, 8.502, 22.084], [7.532, 1.134, 20.097], [5.114, 9.192, 19.303], [8.87, 8.331, 18.392], [9.967, 8.586, 23.899], [5.983, 3.475, 21.107], [1.913, 1.507, 23.56], [3.094, 1.466, 21.897], [3.538, 4.227, 14.629], [5.098, 5.641, 20.932], [6.088, 2.685, 16.883], [4.142, 3.284, 22.05], [8.7, 1.323, 22.05], [0.698, 10.429, 19.91], [7.435, 6.763, 21.434], [6.824, 4.658, 22.795], [6.026, 10.348, 20.898], [10.186, 6.488, 18.023], [9.779, 6.936, 22.013], [7.226, 7.649, 23.825], [5.95, 6.522, 22.874], [2.895, 8.029, 20.138], [9.893, 10.077, 21.759], [1.518, 3.458, 21.761], [1.994, 8.554, 23.714], [6.812, 2.151, 22.215], [7.137, 8.512, 17.173], [0.639, 6.828, 23.474], [1.736, 6.718, 21.775], [4.486, 1.35, 16.901], [6.086, 7.363, 19.848], [1.982, 8.728, 16.466], [1.905, 4.933, 23.783], [3.655, 1.724, 18.635], [7.708, 6.627, 18.796], [9.065, 0.939, 13.521], [8.714, 1.64, 18.644], [4.37, 2.393, 13.868], [8.733, 5.146, 22.015], [0.151, 8.458, 19.637], [1.008, 3.393, 19.718], [4.47, 5.515, 10.675], [1.158, 6.703, 19.76], [3.036, 5.079, 22.075], [0.525, 3.29, 23.455], [5.004, 3.443, 18.621], [8.395, 8.445, 22.42], [9.909, 1.325, 23.742], [3.373, 8.629, 18.174], [10.283, 5.077, 20.229], [10.163, 1.687, 20.332], [7.392, 10.239, 22.418], [3.557, 4.966, 17.769], [9.929, 5.116, 23.795], [2.264, 6.794, 18.026], [5.41, 8.294, 21.637], [7.606, 8.877, 20.094], [7.423, 1.16, 17.254], [3.955, 6.669, 23.135], [4.321, 10.426, 22.322], [1.809, 3.047, 14.284], [7.765, 4.201, 20.239], [8.775, 4.936, 18.623], [10.04, 3.256, 18.293], [5.042, 6.82, 17.891], [0.701, 10.175, 23.348], [10.064, 7.674, 13.436], [2.13, 1.676, 20.12], [3.162, 10.477, 15.163], [7.021, 2.79, 12.385], [4.838, 4.164, 16.127], [9.797, 8.538, 16.561], [7.998, 10.028, 15.407], [2.432, 10.372, 18.552], [5.912, 1.69, 13.449], [0.759, 7.441, 16.499], [0.12, 9.37, 13.249], [10.374, 7.149, 11.673], [1.797, 10.339, 9.953], [7.009, 6.657, 13.701], [7.685, 3.853, 17.348], [4.793, 1.459, 20.307], [8.876, 3.234, 14.404], [6.769, 1.996, 14.964], [8.817, 2.862, 10.384], [0.478, 6.852, 14.734]]}, "structure_after_r2SCAN": {"cell_angstrom": [10.5, 10.5, 29.0], "elements": "O O Si Si Si O O O Si O O Si O O Si O Si O Si Si O O O O O Si O Si O O O O Si O Si Si O O Si O O O O Si O O O O O O Si O O Si O O O O O O Si O Si O Si Si O O O Si Si O O O O O O O Hf O O Hf O Hf O Hf Hf O Hf O Hf Hf O O Hf O O O Hf O O O O O O Hf O O Hf O O Hf O O Hf O Hf O Hf O Hf Hf Hf O Hf O Hf O O O Hf O O O O O O O O O Hf O O Hf Ti O Sr O O O Sr O Ti Ti O O Sr Ti O O Sr O O O", "tags": "11100011100110011011101000011110000000100010011110101111001111101011100022111121112122111221121122212221122111211111211112212211121212112211111211111111111111111111", "positions_angstrom": [[4.496, 10.097, 10.712], [9.736, -0.128, 10.987], [0.94, 6.207, 10.881], [5.177, 0.056, 6.84], [10.236, 8.836, 7.226], [8.065, 0.122, 8.539], [4.193, 5.442, 13.308], [2.667, 3.028, 11.692], [7.382, 2.85, 10.74], [1.141, 4.42, 7.619], [4.697, 5.555, 5.659], [10.383, 3.25, 10.681], [5.873, 10.13, 12.936], [2.021, 5.082, 5.255], [1.091, 3.98, 6.053], [1.216, 0.77, 12.279], [4.581, 9.354, 12.216], [6.965, 6.523, 6.803], [8.899, 9.791, 9.697], [5.709, 5.237, 9.563], [1.364, 6.619, 9.342], [5.476, 10.496, 8.403], [8.55, 6.699, 9.248], [4.266, 1.364, 6.441], [8.49, 2.088, 6.81], [3.159, 6.142, 5.785], [2.283, 10.496, 5.469], [5.099, 0.777, 9.775], [0.181, 4.805, 10.531], [1.083, 2.424, 9.899], [6.107, 6.816, 9.466], [9.384, 10.019, 6.43], [2.674, 8.983, 5.983], [4.204, 9.258, 6.56], [2.622, 1.268, 6.453], [8.585, 3.684, 6.466], [8.774, 4.814, 7.647], [2.877, 6.382, 7.372], [2.677, 2.926, 10.046], [6.706, 0.15, 6.234], [2.934, 7.616, 5.101], [1.292, 8.655, 6.815], [2.378, 6.228, 11.629], [8.154, 0.487, 6.961], [1.854, 2.555, 5.875], [4.682, 7.72, 11.917], [2.88, 4.34, 9.307], [3.256, 9.622, 12.993], [6.83, 4.178, 10.067], [9.471, 7.399, 7.033], [3.978, 6.232, 11.922], [7.084, 4.106, 5.876], [7.354, 6.529, 11.724], [10.28, -0.049, 12.612], [6.405, 1.53, 10.433], [5.148, 8.351, 16.17], [10.009, 3.853, 5.62], [5.543, 4.683, 8.023], [9.127, 5.567, 13.767], [7.758, 8.839, 10.34], [7.446, 7.243, 10.3], [6.517, 6.357, 15.006], [1.549, 2.314, 12.666], [2.164, 1.002, 8.013], [6.28, 7.197, 16.368], [2.068, 5.464, 8.436], [10.596, 3.018, 12.295], [3.917, 1.918, 9.728], [8.458, 8.048, 13.765], [8.352, 6.4, 7.665], [6.032, 5.204, 6.549], [10.206, 9.215, 8.806], [9.915, 2.556, 21.906], [2.409, 9.417, 21.287], [2.808, 2.561, 17.764], [10.216, 9.701, 17.956], [2.623, 4.728, 15.929], [2.938, 4.305, 19.571], [3.852, 7.817, 21.735], [8.115, 0.353, 19.764], [5.642, 8.562, 18.979], [9.445, 7.633, 17.863], [10.494, 7.901, 23.55], [6.497, 2.833, 20.768], [2.44, 0.822, 23.212], [3.621, 0.781, 21.549], [3.615, 3.914, 14.388], [5.603, 4.964, 20.604], [6.467, 2.428, 16.607], [4.669, 2.599, 21.702], [9.226, 0.638, 21.701], [1.256, 9.706, 19.559], [7.967, 6.063, 21.083], [7.35, 3.973, 22.446], [6.562, 9.674, 20.567], [10.755, 5.719, 17.696], [10.306, 6.251, 21.664], [7.752, 6.964, 23.477], [6.477, 5.837, 22.525], [3.356, 7.461, 19.82], [10.42, 9.392, 21.41], [2.045, 2.773, 21.412], [2.521, 7.869, 23.366], [7.351, 1.47, 21.815], [7.658, 7.964, 16.808], [1.166, 6.143, 23.125], [2.263, 6.032, 21.427], [5.014, 0.863, 16.572], [6.663, 6.721, 19.512], [2.52, 7.96, 16.231], [2.432, 4.248, 23.435], [4.184, 1.099, 18.32], [8.26, 6.01, 18.402], [9.295, 0.743, 13.573], [9.265, 0.868, 18.317], [4.607, 2.303, 13.426], [9.26, 4.46, 21.666], [0.646, 7.788, 19.246], [1.445, 2.689, 19.394], [4.63, 5.287, 10.756], [1.593, 6.029, 19.473], [3.563, 4.393, 21.726], [1.052, 2.605, 23.106], [5.427, 2.926, 18.351], [8.922, 7.76, 22.072], [10.436, 0.64, 23.394], [3.933, 7.959, 17.882], [10.753, 4.377, 19.91], [10.708, 0.963, 19.949], [7.919, 9.554, 22.07], [3.851, 4.343, 17.556], [10.456, 4.431, 23.447], [2.824, 6.151, 17.837], [5.936, 7.608, 21.288], [8.136, 8.184, 19.751], [7.846, 0.969, 16.993], [4.482, 5.984, 22.787], [4.848, 9.741, 21.973], [1.957, 2.646, 14.161], [8.225, 3.499, 19.773], [9.241, 4.28, 18.18], [10.427, 2.562, 17.943], [5.563, 6.261, 17.605], [1.228, 9.49, 23.0], [10.31, 7.306, 13.602], [2.652, 0.993, 19.782], [3.303, 10.008, 15.239], [7.34, 2.88, 12.349], [4.963, 3.716, 15.868], [10.322, 7.541, 16.015], [7.694, 9.905, 15.102], [2.989, 9.764, 18.117], [6.123, 1.555, 13.101], [1.451, 6.546, 16.113], [0.308, 9.088, 13.281], [10.44, 7.115, 11.717], [1.802, 10.232, 9.898], [7.653, 6.484, 13.544], [8.102, 3.672, 16.645], [5.351, 0.814, 19.942], [9.052, 3.149, 14.305], [6.909, 1.773, 14.673], [8.932, 2.705, 10.234], [1.257, 6.378, 14.262]]}, "run_times": ["melt and quench of 2 cells with the learned potential PET-MAD, 64 runs (164 atoms): 2,207 to 5,026 s each on 4 vCPUs (AMD EPYC, Intel Xeon).", "r²SCAN relaxation, 128 runs (164 atoms): 118 to 1,129 s each on 16 vCPUs (AMD EPYC, Intel Xeon).", "HSE06 single point, 4 runs (164 atoms): 443 to 894 s each on 16 vCPUs (AMD EPYC, Intel Xeon)."]}